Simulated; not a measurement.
{"formula": "TiRhPdIn", "space_group": "F-43m", "property": "Bader charges", "method": {"name": "r²SCAN, with Bader's analysis of the density", "program": "our DFT code", "known_error": "In our tests on over 100 crystals, our DFT code's and VASP's mean charges of an element differed by 0.01 e in the median, and by about 0.3 e at most, in perchlorates, where our DFT code's match a calculation with all the electrons."}, "notes": ["A Bader charge is not an oxidation state: in a salt it's usually smaller, and in an alloy it also counts how the atoms share the space.", "Our own script averages the atoms' charges, and gives any maximum of the density on a bond between two like atoms of a non-metal or metalloid to those atoms.", "Electrons between the atoms, as in an electride, count as an atom's unless the density has a maximum there."], "structure": {"cell": {"a": 6.347}, "sites": [["Ti", "4a", 0, 0, 0], ["Rh", "4c", 0.25, 0.25, 0.25], ["Pd", "4d", 0.75, 0.75, 0.75], ["In", "4b", 0.5, 0.5, 0.5]], "relaxed_in": "r²SCAN", "starting_structure": "a calculated one from the Alexandria database"}, "values": {"mean_charges_e": {"Ti": 1.51, "Rh": -1.09, "Pd": -0.87, "In": 0.46}, "mean_basin_volumes_Å3": {"Ti": 10.1, "Rh": 19.7, "Pd": 18.5, "In": 15.6}}, "ground_state": {"method": "r²SCAN", "program": "our DFT code", "energy_above_hull_meV_per_atom": 49, "magnetic_order": "none"}, "run_times": {"this_property": ["Our DFT code, r²SCAN single point with Bader charges (4 atoms, 15×15×15 k-mesh): 15 s on 4 vCPUs (AMD EPYC)."]}}